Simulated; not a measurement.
{"formula": "Ni7In3", "space_group": "C2/m", "property": "relaxed structure and formation energy", "method": {"name": "r²SCAN", "program": "dft", "known_error": "On magnetic metals in our tests, it missed measured formation enthalpies by 0.08 eV per atom and volumes by 2% on average. Its competing phases and elements may have used any of our builds. Put on one zero, their energies agreed within 0.13 meV per atom in nine of ten, but about one magnetic run in fifty ended in another state."}, "notes": ["A learned potential took the relaxation's first steps, and DFT finished it. No distortion of lower symmetry was looked for, except any that an order of spins or orbitals brings, so the crystal may be unstable against one.", "The hull is built from a list of measured and predicted phases of these elements, in the same method. Most of those were relaxed by a learned potential and then loosely by DFT, which in a few left the potential's cell as it was.", "In our tests the cohesive energies of 22 transition metals missed by 0.4 eV per atom on average, and a compound carries its elements' errors in proportion.", "The states at the Fermi level are averaged over about 0.1 eV.", "A label such as Ni1 counts that element's sites, in the structure's order.", "The formation energy is relative to ferromagnetic fcc Ni and tetragonal In."], "caution": "Some of these results are doubtful; see the notes after them.", "structure": {"cell": {"a": 13.531, "b": 3.822, "c": 5.276, "beta": 105.69}, "sites": [["Ni", "2a", 0, 0, 0], ["Ni", "4i", 0.2003, 0, 0.6059], ["Ni", "4i", 0.4027, 0, 0.1878], ["Ni", "4i", 0.4007, 0, 0.6864], ["In", "2c", 0, 0, 0.5], ["In", "4i", 0.1942, 0, 0.1218]], "relaxed_in": "r²SCAN", "before_relaxation": {"source": "a guess, made by putting other elements into a structure that a learned potential had relaxed, and scaling its cell", "space_group": "C2/m", "cell": {"a": 13.459, "b": 3.824, "c": 5.264, "beta": 104.85}, "sites": [["Ni", "2a", 0, 0, 0], ["Ni", "4i", 0.2015, 0, 0.617], ["Ni", "4i", 0.3952, 0, 0.1788], ["Ni", "4i", 0.4035, 0, 0.6833], ["In", "2c", 0, 0, 0.5], ["In", "4i", 0.1938, 0, 0.1274]]}}, "values": {"formation_energy_eV_per_atom": -0.037, "energy_above_hull_meV_per_atom": 96, "cohesive_energy_eV_per_atom": 4.01, "band_gap_eV": 0.0, "states_at_fermi_level_per_eV_per_atom": 0.49, "unenhanced_sommerfeld_coefficient_mJ_per_K2_per_mol_of_atoms": 1.15, "density_g_per_cm3": 9.55, "volume_Å3_per_atom": 13.13, "magnetic_order": "antiferromagnetic", "kind_of_order_is_decided_in_this_method": false, "net_moment_μB_per_formula_unit": 0.0, "dimensions_of_bonding": 3, "is_polar": false, "nearest_neighbours_Å": {"Ni–In": 2.53, "Ni–Ni": 2.56}, "neighbours": {"Ni1": "4 In (2 at 2.53 and 2 at 2.64 Å) and 8 Ni (4 at 2.64 and 4 at 2.66 Å) [cuboctahedron]", "Ni2": "5 In at 2.53 to 2.75 Å and 7 Ni at 2.60 to 2.76 Å [cuboctahedron]", "Ni3": "7 Ni at 2.56 to 2.76 Å and 5 In (2 at 2.62, 2 at 2.63 and 1 at 2.75 Å) [cuboctahedron]", "Ni4": "8 Ni at 2.56 to 2.64 Å and 4 In (2 at 2.65 and 2 at 2.67 Å) [cuboctahedron]", "In1": "12 Ni at 2.62 to 2.67 Å [cuboctahedron]", "In2": "10 Ni at 2.53 to 2.75 Å and 2 In at 2.94 Å [cuboctahedron]"}, "lowest_mixture_of_other_formulas": [{"formula": "NiIn", "space_group": "P6/mmm", "share_of_atoms": 0.6, "formation_energy_eV_per_atom": -0.222, "structure_is_from": "the Materials Project"}, {"formula": "Ni", "share_of_atoms": 0.4}], "energy_above_that_mixture_meV_per_atom": 96}, "notes_on_the_results": {"notes": ["Another structure of this formula, one from the Materials Project in space group P-1, lies 39 meV per atom below the crystal. That structure has a formation energy of −0.076 eV per atom and 13.3 Å³ per atom, and is listed with 40 atoms in its primitive cell. On its own mesh of k-points, that structure's gap is zero in r²SCAN.", "The magnetic order is undecided, since the lowest states are too close to rank with confidence. Only some starts reach its moments, and DFT often gives such a metal moments that the real one lacks, so this one's may not be real."]}, "run_times": {"relaxation_and_ground_state": ["The learned potential PET-OMat, first guess at the structure, which DFT may not use (10 atoms): 12 s on 4 vCPUs (AMD EPYC).", "r²SCAN single point, 3 runs (10 atoms): from 23 s (288 k-points, light settings) to 28 s (240 k-points, light settings) on 4 vCPUs (Intel Xeon), summing to 76 s.", "r²SCAN single point, 16 runs: from 9 s (10 atoms, 240 k-points, spin-polarised, light settings) to 1.9 min (20 atoms, 144 k-points, spin-polarised, light settings) on 16 vCPUs, summing to 10 min.", "r²SCAN relaxation, 3 runs (spin-polarised): from 16 s (10 atoms, 315 k-points, 6 steps) to 96 s (20 atoms, 400 k-points, 4 steps) on 16 vCPUs, summing to 2.8 min.", "r²SCAN single point with band energies (20 atoms, 400 k-points, bands at 241 k-points, spin-polarised): 2.2 min on 16 vCPUs (Intel Xeon).", "Together these used 4.2 vCPU-hours."]}}